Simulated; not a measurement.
{"formula": "Hf2Zn2In", "space_group": "Cmmm", "property": "orbital make-up of the electronic states", "method": {"name": "r²SCAN, with Löwdin's projections of the states", "program": "our DFT code", "known_error": "In our tests on 61 crystals, our DFT code and VASP agreed within 0.05 eV on a centre and 1 point on a share nine times in ten, but another choice of orbitals often changes a share by 10 to 60% of itself, and typically moves a centre by 0.1 eV, or by 0.3 for an early metal's d and 0.7 for a metal's p."}, "notes": ["Our DFT code projects the states on free atoms' orbitals, made orthogonal by Löwdin's method, and our own script averages over energy, so counts and shares are approximate.", "A shell's centre is the mean energy of the middle 80% of its filled states, over all its element's atoms, and its marks are the means around their 10% and 90% points. Its count includes its share of the bonds, so a formally empty shell has one too.", "In our tests against measurement (in arXiv:1505.05245 and arXiv:2007.11150), r²SCAN put the d states of Zn and Cd 1.6 to 3.2 eV too high.", "Energies are from the Fermi level, and states are counted down to −17 eV. A shell may have gaps between its marks, so its centre is a mean and needn't be a level. Weight in a distant band can pull a mark far out, and the centre too.", "Densities of states are of both spins, and are converged to about 5%, except beside narrow peaks and in dips. Those at the Fermi level are averaged over about 0.1 eV, so beside a steep edge they take in its tail.", "The rest of the states lies in shells that aren't named, such as most elements' outer s, or in no orbital, as between the atoms. Most metals' empty p shells aren't projected on, so their neighbours' counts and shares take in part of that weight.", "These states are calculated without spin–orbit coupling, which would split Hf 5d and In 5p."], "values": {"filled_shells": {"Hf 5d": {"electrons_per_atom": 3.4, "centre_eV": -1.86, "lower_mark_eV": -5.8, "upper_mark_eV": -0.3}, "Zn 3d": {"electrons_per_atom": 9.9, "centre_eV": -7.37, "lower_mark_eV": -7.8, "upper_mark_eV": -6.9}, "In 5s": {"electrons_per_atom": 1.1, "centre_eV": -6.33, "lower_mark_eV": -8.7, "upper_mark_eV": -2.8}, "In 5p": {"electrons_per_atom": 2.7, "centre_eV": -2.94, "lower_mark_eV": -6.8, "upper_mark_eV": -0.7}}, "states_at_the_fermi_level_per_eV_per_atom": 0.38, "mean_states_per_eV_per_atom_in_ranges_from_the_fermi_level": {"−1.5 to 0 eV": 0.69, "−0.3 to 0 eV": 0.59, "0 to 0.3 eV": 0.27, "0 to 1.5 eV": 0.39}, "shares_at_the_fermi_level_percent": {"Hf 5d": 76, "In 5p": 9, "Zn 3d": 2, "In 5s": 1, "the rest": 13}, "states_at_the_fermi_level_per_eV_per_atom_of_its_element": {"Hf 5d": 0.72, "Zn 3d": 0.016, "In 5s": 0.01, "In 5p": 0.18}}, "structure": {"cell": {"a": 4.273, "b": 13.533, "c": 3.17}, "sites": [["Hf", "4i", 0, 0.1228, 0], ["Zn", "4j", 0, 0.2977, 0.5], ["In", "2c", 0.5, 0, 0.5]], "relaxed_in": "r²SCAN", "starting_structure": "a calculated one from the Open Quantum Materials Database"}, "ground_state": {"method": "r²SCAN", "program": "our DFT code", "energy_above_hull_meV_per_atom": 0, "magnetic_order": "none"}, "notes_on_the_results": {"notes": ["Within 1.5 eV of the Fermi level the density of states, per eV and atom and averaged over about 0.1 eV, is highest (0.98) at −0.60 eV. It stays above half of that from −1.53 to −0.08 eV, which reaches beyond those 1.5 eV. Within 1.5 eV of the Fermi level it is lowest (0.18) at +0.35 eV."]}, "run_times": {"this_property": ["Our DFT code, r²SCAN single point with density of states (5 atoms, 891 k-points, 5,376-point k-mesh for the density of states): 24 s on 16 vCPUs (AMD EPYC)."]}}